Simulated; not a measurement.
{"formula": "PbTiO3", "space_group": "P4mm", "property": "relaxed structure and ground state", "method": {"name": "BLYP", "program": "dft", "in_general": "The crystal is relaxed with density functional theory in a plane-wave PAW code, using BLYP, a GGA functional, with spin. DFT starts from a learned potential's guess (PET-MAD or PET-OMat) where that lies near the starting structure, and from the starting structure too where the guess goes far. A few collinear magnetic orders are tried wherever a moment survives, and the relaxation keeps the starting symmetry unless such an order lowers it. All this is at 0 K, for perfectly ordered crystals, without zero-point energy, spin–orbit coupling, a Hubbard U or long-range dispersion forces.", "caveats": ["Spin–orbit coupling, which is left out, may narrow this gap. In our tests on 186 insulators with lead, pooled over methods from PBE and r²SCAN to hybrids and G₀W₀, it took 0.3 eV off the gap in the median, and up to 1.4."]}, "structure": {"cell": {"a": 3.862, "c": 5.04}, "sites": [["Pb", "1a", 0, 0, 0], ["Ti", "1b", 0.5, 0.5, 0.428], ["O", "1b", 0.5, 0.5, 0.7724], ["O", "2c", 0.5, 0, 0.3127]], "relaxed_in": "BLYP", "starting_structure": "a measured one from the Crystallography Open Database", "before_relaxation": {"space_group": "P4mm", "cell": {"a": 3.899, "c": 4.15}, "sites": [["Pb", "1a", 0, 0, 0], ["Ti", "1b", 0.5, 0.5, 0.4618], ["O", "1b", 0.5, 0.5, 0.887], ["O", "2c", 0.5, 0, 0.385]]}}, "values": {"volume_Å3_per_atom": 15.03, "density_g_per_cm3": 6.7, "formation_energy_eV_per_atom": -2.437, "band_gap_eV": 2.15, "least_direct_gap_eV": 2.94, "magnetic_order": "none"}, "measured": ["Measured at 298 K: a = 3.899 Å and c = 4.150 Å (Yoshiasa et al., Acta Crystallographica B, 2016; COD 2107521). The relaxed volume is 19.1% larger. In the measured cell, the relaxed fractional coordinates put every atom within 0.25 Å of its measured place."], "notes_on_the_results": {"notes": ["Relaxed PbTiO₃: space group P4mm, 5 atoms in the primitive cell, 15.03 Å³ per atom, 6.70 g/cm³", "Neighbours: Pb has 8 O (4 at 2.49 and 4 at 2.96 Å). Ti has 5 O (1 at 1.74 and 4 at 2.02 Å) [TiO₅ square pyramid]. O1 has 1 Ti at 1.74 Å and 4 Pb at 2.96 Å. O2 has 2 Ti at 2.02 Å (146° apart) and 2 Pb at 2.49 Å. The shortest Pb–Ti distance is 3.48 Å, Pb–Pb 3.86 Å and Ti–Ti 3.86 Å.", "The strongest bonds, judged by their lengths, form layers, but the longer bonds between those, of which the shortest is Pb–O at 2.96 Å, add up to enough for the network to count as three-dimensional. They wouldn't if all were about 0.1 Å longer, so calling it three-dimensional says little about how firmly the layers hold.", "DFT ends in this structure from a learned potential's guess, which lay near the starting structure.", "Formation energy: −2.437 eV per atom, from fcc Pb (space group Fm-3m), hcp Ti (space group P6_3/mmc) and O₂ molecules.", "Magnetism: no moments survive from a start with parallel spins.", "Band gap (BLYP): 2.15 eV, indirect, from X to Z. The least direct gap is 2.94 eV, at X. Spin–orbit coupling, which is left out, may narrow this gap. In our tests on 186 insulators with lead, pooled over methods from PBE and r²SCAN to hybrids and G₀W₀, it took 0.3 eV off the gap in the median, and up to 1.4."]}, "run_times": {"this_calculation": ["BLYP single point (5 atoms, 150 k-points, spin-polarised): 7 s on 4 vCPUs (Intel Xeon).", "BLYP relaxation, 3 runs (5 atoms): from 3 s (108 k-points, 2 steps) to 9 s (150 k-points, 10 steps) on 4 vCPUs (AMD EPYC), summing to 16 s.", "BLYP single point with band energies, 2 runs (5 atoms, 108 k-points): 3 s (bands at 25 k-points) and 5 s (bands at 95 k-points) on 4 vCPUs (AMD EPYC).", "Together these used 2.1 vCPU-minutes."]}}